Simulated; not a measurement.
{"formula": "Y(CN2)F", "space_group": "P2_1/m", "property": "point defect", "of": {"defect": "Si on N's site", "site": ["N", "2e", 0.5595, 0.25, 0.7831]}, "method": {"name": "r²SCAN supercell at one k-point, searched from several starting structures in PBEsol, corrected for its size, and set against HSE06's band edges", "program": "VASP 6.6.1, with our DFT code for the band edges and the permittivity, and pydefect 0.10.1 for the correction", "known_error": "Twenty-four acceptors' levels were 0.26 eV from measured ones on average, and mostly too deep, and localised holes were up to 0.8 eV too deep; formation energies were 0.5 eV off for Schottky and Frenkel pairs, nearly all in halides, and a like calculation of neutral oxygen vacancies was 0.8 eV off."}, "notes": ["The remaining notes are on the crystal's structure and ground state.", "The gap in r²SCAN is typically 20 to 30% too narrow, by our tests."], "caution": "Some of these results are doubtful; see the notes after them.", "values": {"host_band_gap_eV": 4.56, "stable_charges": [3, 2, 0, -1], "further_charges_may_be_stable": true, "transition_levels": [{"charges": "+3/+2", "above_valence_band_eV": 1.39, "below_conduction_band_eV": 3.17}, {"charges": "+2/0", "above_valence_band_eV": null, "below_conduction_band_eV": null}, {"charges": "0/-1", "above_valence_band_eV": 2.79, "below_conduction_band_eV": 1.76, "kind": "hole localised at the defect"}], "formation_energy_with_fermi_level_at_valence_band_top_eV": {"+3": 2.32, "+2": 3.71, "+1": 5.6, "0": 7.32, "-1": 10.12}, "formation_energy_with_fermi_level_in_mid_gap_eV": 7.32, "growth_for_these_energies": {"chemical_potentials_from_elements_at_0_K_eV": {"Si": -2.34, "N": -0.61}, "in_equilibrium_with": ["the phases into which the crystal would decompose, in its place", "elemental C", "solid Y₂(CN₂)₃ (structure by analogy)", "solid YN from the Materials Project", "solid Y₃Si₆N₁₁ from the Materials Project"]}, "unpaired_electrons": {"+3": 0, "+2": 1, "0": 1, "-1": 0}}, "structure": {"cell": {"a": 5.421, "b": 3.504, "c": 6.452, "beta": 97.38}, "sites": [["Y", "2e", 0.1443, 0.25, 0.2687], ["C", "2e", 0.3517, 0.25, 0.8318], ["N", "2e", 0.1381, 0.25, 0.8803], ["N", "2e", 0.5595, 0.25, 0.7831], ["F", "2e", 0.8346, 0.25, 0.4867]], "relaxed_in": "r²SCAN", "starting_structure": "a calculated one from the Alexandria database"}, "ground_state": {"method": "r²SCAN", "program": "our DFT code", "energy_above_hull_meV_per_atom": 12, "magnetic_order": "none"}, "notes_on_the_results": {"notes": ["Charges from +3 to −1 were calculated, in a supercell of 80 atoms whose images lie 10.5 Å apart. There, at one mean-value k-point, away from Γ, VASP relaxed 21 defect structures with PBEsol, and then, with r²SCAN, the best at each charge that the defect held. A relaxation stops, often at its first step in the second functional, once it is predicted to gain under 4 meV more in the first or 8 meV in the second, and that gain is counted. One that runs out of steps may have up to 50 meV left. The size correction (after Kumagai and Oba) uses a static permittivity of 8.2 to 13.9 by axis. Of two sites it is on the one that is lowest at a charge of −1, by 0.92 eV in PBEsol. Its other charges were started only there, and on another site its levels may differ.", "Aligned by the mean electrostatic potential, HSE06's valence-band top lies 0.49 eV below r²SCAN's, and its conduction-band bottom 0.32 eV above r²SCAN's, whose gap is 3.75 eV with the supercell's settings. Unless it is said below, a deep level stays put while those edges move, so its depth changes by that edge's shift.", "The level (+2/0) isn't settled, since if the localised hole comes out too deep, it comes out too near the valence band. The crossing (+2/−1) doesn't depend on that, and lies 2.14 eV above the valence-band top. At the level (0/−1) the hole is localised on and around one Si (one with 1 C and 3 Y neighbours). Its energy is taken from the orbital that it empties, in the distorted cell with that orbital filled, since r²SCAN would spread it out, and moves with the valence-band top from r²SCAN to HSE06. In our tests holes that spread this far over their neighbours came out 0.2 to 0.3 eV too deep in a cell of the usual size.", "At a charge of −1, it has 1 C at 1.68 Å, where N had 1 C at 1.21 Å, and lies 0.7 Å off the site. At a charge of +2, with one unpaired electron and 75% of the atoms' spin on one Si and two Y, it has 1 F at 1.76 Å and 1 N at 1.85 Å, where N had 1 C at 1.21 Å (of which 1 C is now 2.50 Å away), and lies 2.0 Å off the site. At a charge of +3, it has 1 F at 1.74 Å, 1 N at 1.80 Å and 1 C at 1.92 Å, where N had 1 C at 1.21 Å, and lies 2.0 Å off the site, and one C atom has moved 0.7 Å off its site. At a charge of 0 the defect has the localised hole. 30% of its orbital is on one Si, with 28% in all on two Y, 12% on one N and 7% on one C nearby. The Si's bond to C, of 1.68 Å, lengthens by 0.03 Å, and its 3 bonds to Y, of 2.74 to 2.96 Å, change by between −0.03 and +0.08 Å.", "At a charge of +1 it or the atoms near it can rearrange, but the best such structure that was found misses being stable by 0.08 eV where it comes nearest: it has 1 C at 1.78 Å and 1 F at 1.81 Å, where N had 1 C at 1.21 Å, and lies 1.5 Å off the site.", "By these energies the crystal can't form from F₂ and N₂ at 1000 K and 1 bar (−1.09 eV for F and −1.03 eV for N), so, of the growths that its competing phases allow, the one that needs the least of those gases is taken, whether or not it is the best. These energies put the crystal 12 meV per atom above its competing phases of other formulas, which is within the functional's error, so it is taken as level with them, which narrows the chemical potentials' range or fixes them.", "The following capture's numbers are only for information, and aren't settled, since the carrier is loosely trapped, and in GaN such a one's emission came out 0.8 eV too low. At a charge of 0 the defect can capture an electron from the conduction-band bottom, which frees 1.76 eV. The atoms then move, by 1.8 amu^½ Å in mass-weighted distance, and give 0.60 eV to phonons, so the emission peaks at 1.16 eV. Of that relaxation, 0.31 eV is the correction for the cell's size, mostly for the ions' polarisation beyond it. The motion and its forces are only those within the cell. By the forces that set off that motion, the phonons' mean energy is 94 meV, and so the Huang–Rhys factor is 6.4. That makes the band 0.56 eV wide at half its height in the cold, and 0.57 eV at 300 K. The two states' parabolas cross 0.56 eV up, which is the classical barrier to capture without light. Any error in HSE06's gap passes into these energies.", "By this method a hole also traps itself in the perfect crystal, by 0.30 eV, so no more than the rest of its depth binds it to the defect.", "These numbers aren't settled, and are only for information. Counted from the valence-band top, the runs put the level (+2/0) at 1.81 eV.", "The supercell's shape and volume were held, and the strain around this Si reaches its images, so the formation energies may be too high or too low.", "The size correction reaches 1.8 eV, so the energy at a charge of +3 is less sure. No charge more positive than +3 was calculated, though it may reach one, so a level may be missing, and the formation energy too high. At a charge of +2 and +3 it has moved so far that it is really an interstitial beside a vacancy. Only the nearest neighbours are listed, so longer bonds may be left out. HSE06 often makes so wide a gap too narrow, by a few tenths of an eV or, in the widest, by over 2 eV, so levels may lie further from one edge or both than is given, and one just inside the true gap may be missed. The edges' error also passes into the formation energies of charged states, and of those with a shallow or localised carrier."]}, "run_times": {"this_property": ["Our DFT code, r²SCAN single point (10 atoms, 80 k-points): 6 s on 4 vCPUs (Intel Xeon).", "Our DFT code, HSE06 single point with band energies (10 atoms, 48 k-points, bands at 1 k-point): 19 s on 16 vCPUs (AMD EPYC).", "Our DFT code, r²SCAN single point with band energies (10 atoms, 160 k-points, bands at 4 k-points): 9 s on 4 vCPUs (Intel Xeon).", "Our DFT code, r²SCAN DFPT Γ-point phonons, permittivity and Born charges with their ground state (10 atoms, 80 k-points, further k-points of its own for the field's response): 14 s on 16 vCPUs (AMD EPYC).", "pydefect, finite-size charge corrections, 29 runs: 1 to 4 s each on 4 vCPUs, summing to 68 s.", "Its runs, timed or not, include those on the perfect crystal, and any on an element, but not those behind its hull of competing phases."]}}